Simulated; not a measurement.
{"formula": "K2PbHgF6", "space_group": "P4mm", "property": "orbital make-up of the electronic states", "method": {"name": "r²SCAN, with Löwdin's projections of the states", "program": "our DFT code", "known_error": "In our tests on 61 crystals, our DFT code and VASP agreed within 0.05 eV on a centre and 1 point on a share nine times in ten, but another choice of orbitals often changes a share by 10 to 60% of itself, and typically moves a centre by 0.1 eV, or by 0.3 for an early metal's d and 0.7 for a metal's p."}, "notes": ["Our DFT code projects the states on free atoms' orbitals, made orthogonal by Löwdin's method, and our own script averages over energy, so counts and shares are approximate.", "A shell's centre is the mean energy of the middle 80% of its filled states, over all its element's atoms, and its marks are the means around their 10% and 90% points. Its count includes its share of the bonds, so a formally empty shell has one too.", "What a shell has below the lowest energy that is counted, as in the 2s bands of N, O and F, is left out, so its count can be short.", "Energies are from the valence-band top, and states are counted down to −12 eV, or −17 for K 3p, Pb 6s and Hg 5d. A shell may have gaps between its marks, so its centre is a mean and needn't be a level. Weight in a distant band can pull a mark far out, and the centre too.", "The shares of the highest filled and the lowest empty state are means over any states that are degenerate with them. Those within 0.3 eV can differ, since a flatter band nearby can outweigh that state.", "These states are calculated without spin–orbit coupling, which would split Hg 5d and Pb 6p.", "The remaining notes are on the crystal's structure and ground state.", "Without spin–orbit coupling, the gap in r²SCAN of a halide of Tl or Pb is typically about 10% too narrow."], "caution": "Some of these results are doubtful; see the notes after them.", "values": {"filled_shells": {"K 3p": {"electrons_per_atom": 6.0, "centre_eV": -12.51, "lower_mark_eV": -12.6, "upper_mark_eV": -12.5}, "Pb 6s": {"electrons_per_atom": 1.8, "centre_eV": -5.12, "lower_mark_eV": -7.8, "upper_mark_eV": -0.5}, "Pb 6p": {"electrons_per_atom": 0.7, "centre_eV": -3.88, "lower_mark_eV": -5.8, "upper_mark_eV": -1.5}, "Hg 5d": {"electrons_per_atom": 9.9, "centre_eV": -4.94, "lower_mark_eV": -6.1, "upper_mark_eV": -2.2}, "F 2p": {"electrons_per_atom": 5.7, "centre_eV": -3.31, "lower_mark_eV": -5.3, "upper_mark_eV": -2.0}}, "shares_within_0.3_eV_of_the_valence_band_top_percent": {"F 2p": 56, "Pb 6s": 33, "Hg 5d": 5, "Pb 6p": 5, "the rest": 2}, "shares_within_0.3_eV_of_the_conduction_band_bottom_percent": {"F 2p": 17, "Pb 6p": 10, "Pb 6s": 1, "the rest": 71}, "shares_of_the_highest_filled_state_percent": {"F 2p": 55, "Pb 6s": 33, "Hg 5d": 6, "Pb 6p": 5, "the rest": 1}, "shares_of_the_lowest_empty_state_percent": {"F 2p": 16, "Pb 6p": 12, "Hg 5d": 1, "the rest": 72}}, "structure": {"cell": {"a": 6.432, "c": 4.821}, "sites": [["K", "2c", 0.5, 0, 0], ["Pb", "1a", 0, 0, 0.4277], ["Hg", "1b", 0.5, 0.5, 0.3952], ["F", "1a", 0, 0, 0.9557], ["F", "1b", 0.5, 0.5, 0.8686], ["F", "4d", 0.2544, 0.2544, 0.3163]], "relaxed_in": "r²SCAN", "starting_structure": "a calculated one from the Alexandria database"}, "ground_state": {"method": "r²SCAN", "program": "our DFT code", "energy_above_hull_meV_per_atom": 75, "magnetic_order": "none"}, "notes_on_the_results": {"notes": ["The highest energy at which K 3p holds most of the states is −12.45 eV, and the next band begins 4.50 eV above that.", "The rest of the states lies in shells that aren't named, such as most elements' outer s, or in no orbital, as between the atoms. At the conduction-band bottom it is so large that the named shells are a poor description. Most metals' empty p shells aren't projected on, so their neighbours' counts and shares take in part of that weight."]}, "run_times": {"this_property": ["Our DFT code, r²SCAN single point with density of states (10 atoms, 80 k-points, 972-point k-mesh for the density of states): 21 s on 16 vCPUs (Intel Xeon)."]}}